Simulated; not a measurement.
{"formula": "Pt0.75Pd0.25Te2", "space_group": "P-3m1", "property": "random alloy", "of": {"alloy": "Pt1-xPdxTe2", "x": 0.25}, "method": {"name": "r²SCAN+rVV10 on a special quasirandom cell of 60 atoms, at 0 K and without the entropy of mixing", "program": "The DFT code, and icet 4.0 for the arrangement", "known_error": "We have no test on such alloys, and in our tests on eight alloys of two metals, the mixing energy missed the measured or fitted one by 17 meV per atom on average, and by 48 in Cu–Au."}, "notes": ["Neither end member was found to have moments, and the cell was calculated without spin.", "The distances are means over each shared site's 6 nearest atoms.", "The formation energy is relative to fcc Pd (ferromagnetic in r²SCAN+rVV10, unlike the real metal; the moments lower that metal by about 10 meV per Pd atom), fcc Pt and trigonal Te."], "structure": {"cell": {"a": 4.045, "c": 5.268}, "sites": [[{"Pt": 0.75, "Pd": 0.25}, "1a", 0, 0, 0], ["Te", "2d", "1/3", "2/3", 0.2588]], "relaxed_in": "r²SCAN+rVV10", "starting_structure": "one between the relaxed PtTe2 and PdTe2, both begun in the structure of PtTe2, which is a measured one from the Crystallography Open Database"}, "values": {"mixing_energy_meV_per_atom": 1.0, "interaction_parameter_eV_per_shared_site": 0.017, "formation_energy_eV_per_atom": -0.406, "density_g_per_cm3": 9.52, "volume_Å3_per_atom": 24.88, "volume_above_vegards_law_percent": 0.1, "mean_nearest_neighbour_distances_Å": {"Pt–Te": 2.7, "Pd–Te": 2.72}}, "ground_state": {"method": "r²SCAN+rVV10", "program": "dft", "energy_above_hull_meV_per_atom": 1}, "notes_on_the_results": {"notes": ["The mixing energy takes the end members on the cell's own k-points, and would be 1.1 meV per atom with them on their usual meshes. In our tests on small cells of metals, the k-points left errors of up to 4 meV per atom in the mixing energy.", "The structure is the supercell's average, in PtTe2's symmetry, and the atoms lie up to 0.04 Å from its sites. A learned potential took the relaxation's first steps, and DFT finished it.", "Another structure of this formula, one from Alexandria in space group C2/m, is level with the crystal, and has nearly the same volume."]}, "run_times": {"this_property": ["r²SCAN+rVV10 single point, 4 runs (3 atoms): from 4 s (144 k-points, spin-polarised) to 9 s (525 k-points, spin-polarised, light settings) on 4 vCPUs, summing to 23 s.", "r²SCAN+rVV10 single point (3 atoms, 1,600 k-points): 15 s on 16 vCPUs (AMD EPYC).", "r²SCAN+rVV10 relaxation, 2 runs (3 atoms): 8 s (486 k-points, 8 steps) and 58 s (3,757 k-points, 6 steps) on 4 vCPUs.", "r²SCAN+rVV10 single point with band energies (3 atoms, 800 k-points, bands at 359 k-points): 8 s on 4 vCPUs (AMD EPYC 9R45).", "r²SCAN+rVV10 single point with density of states (3 atoms, 2,156 k-points): 14 s on 4 vCPUs (Intel Xeon Platinum 8488C).", "r²SCAN+rVV10+SOC single point with density of states (3 atoms, 2,156 k-points): 9 s on 16 vCPUs (AMD EPYC).", "The learned potential PET-MAD, first guess at the structure, which DFT may not use (3 atoms): 11 s on 4 vCPUs (AMD EPYC).", "r²SCAN+rVV10 single point, 8 runs: from 4 s (3 atoms, 525 k-points, light settings) to 11 s (3 atoms, 525 k-points, spin-polarised, light settings) on 4 vCPUs (Intel Xeon), summing to 62 s.", "r²SCAN+rVV10 single point, 4 runs: from 8 s (6 atoms, 288 k-points, spin-polarised, light settings) to 5.9 min (60 atoms, 80 k-points) on 16 vCPUs (Intel Xeon), summing to 6.7 min.", "r²SCAN+rVV10 relaxation (3 atoms, 486 k-points, 6 steps): 14 s on 4 vCPUs (Intel Xeon).", "r²SCAN+rVV10 relaxation, 2 runs: 9 s (3 atoms, 3,328 k-points, 5 steps) and 5.5 min (60 atoms, 36 k-points, 7 steps) on 16 vCPUs (Intel Xeon).", "r²SCAN+rVV10 single point with band energies (3 atoms, 800 k-points, bands at 359 k-points): 15 s on 4 vCPUs (Intel Xeon).", "The learned potential PET-MAD, relaxations of the shaken end members, with the choice of their supercell, 2 runs: 27 s (60 atoms) and 43 s (75 atoms) on 4 vCPUs (AMD EPYC).", "HSE06 single point with band energies, 2 runs (3 atoms, bands at 8 k-points): 10 s (243 k-points) and 28 s (240 k-points) on 16 vCPUs.", "icet and the learned potential PET-MAD, search for a special quasirandom structure, and its relaxation to start DFT from (60 atoms): 23 s on 4 vCPUs (AMD EPYC).", "Together these used 3.9 vCPU-hours.", "Of these, the runs added for a random alloy's supercell (methods run: r²SCAN+rVV10, a learned potential, HSE06) used 3.8 vCPU-hours.", "A calculation may also rest on runs that weren't added for it.", "Its runs, timed or not, include those on its pure end members."]}}